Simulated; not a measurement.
{"material": "Sr(111) on CaF₂(110) (fluorite structure)", "family": "metal films on oxides and halides", "design": {"metal": "Sr(111)", "substrate": "CaF2(110)"}, "interface": "Sr(111) on CaF₂(110) (fluorite structure)", "metal_structure": "fcc", "model": "A clean film on a clean face, at 0 K. It is strained to a common cell with at least six of its atoms to a layer, and never to a smaller one or a multiple of that, even where the two lattices match, so it usually meets the face at many different sites. The work of adhesion is the work to part them, or twice the metal's surface energy if that is less. The contact angle follows from it by the Young–Dupré equation.", "method": "r²SCAN+rVV10 with PAW at 450 eV, in the DFT code. The learned potential PET-MAD searched for the face's reconstruction and the film's placing, and DFT relaxed the lowest that it found, with the ceramic's lower half held and the film's outer layers rigid. There is no dipole correction. Each material's crystal and surface energy, and an insulator's band edges, were calculated once beforehand, and aren't among this design's timed runs.", "check_against_measurements": {"summary": "The work of adhesion was compared with published wetting, mostly read at second hand (Harding 1970, Ogino 1973, Li 1992, Gladkikh 2015, and others). Nearly all is of liquid drops, whose works were divided by 0.78, the median ratio of the liquids' measured tensions to the calculated surface energies. On 46 pairs, changes were 0.73 J/m² off, against 0.84 for predicting none, but changes of substrate alone were no better than predicting none, and Fe, Co and Ni on silica came out about 1 J/m² too low. So the least change is supported only for a change of metal. A single contact angle, fitted to all pairs, does better, at 0.60. Pairs that reacted in the laboratory were left out, though some are allowed here, such as Ti on MgO. The angle was not scored, and the height and the barrier are unchecked. Three pairs that were found later, on Y₂O₃ and BaTiO₃, were missed by 0.4 to 0.6 J/m², and leave those figures nearly as they are. Only 16 of the listed crystals were compared, so the rest are unchecked, as are films of Sb, Bi and compounds.", "properties": {"work of adhesion": {"bar": "missed, with an error in a change of 0.73 J/m² where at most 0.45 was allowed, and 73% of signs right where 80% were needed", "least_change_taken_as_resolved": "0.8 J/m²"}}, "failed": {"a work of adhesion's change between two substrates": "an error in a change of 0.68 J/m², against a bar of 0.45 and 0.60 for predicting no change"}}, "work_of_adhesion_J_per_m2": 0.63, "work_to_part_J_per_m2": 0.63, "work_to_part_before_sides_relax_J_per_m2": 0.73, "work_to_part_by_PET_MAD_J_per_m2": 0.77, "given_back_as_sides_relax_J_per_m2": {"film": 0.06, "ceramic": 0.04}, "contact_angle_degrees": 62, "metal_surface_energy_J_per_m2": 0.43, "ceramic_surface_energy_mean_of_both_faces_J_per_m2": 0.86, "first_layer_above_highest_ceramic_atom_angstrom": 2.4, "first_layer_to_nearest_ceramic_atom": {"Sr–F": {"least_angstrom": 2.5, "mean_angstrom": 2.64, "film_atoms": 8, "film_atoms_near_the_least": 8, "near_means_within_angstrom": 0.35}, "Sr–Ca": {"least_angstrom": 3.59, "mean_angstrom": 3.74, "film_atoms": 8, "film_atoms_near_the_least": 7, "near_means_within_angstrom": 0.35}}, "in_the_top_angstrom_of_a_cell_of_the_bare_face": "2 F and 1 Ca", "area_angstrom2": 124.5, "film_principal_strains": [0.031, -0.0529], "angle_as_laid_between_film_shortest_in_plane_bond_and_face_shortest_repeat_degrees": 27.9, "k_mesh": [3, 2, 1], "electron_barrier_with_HSE06_edges_eV": 1.91, "ceramic_HSE06_gap_on_its_mesh_eV": 9.53, "barrier_range_over_the_middle_atoms_eV": 0.25, "barrier_definition": "The bulk's HSE06 conduction edge, lined up on the electrostatic potential at the slab's middle atoms, less the slab's r²SCAN+rVV10 Fermi level. The range is the span of those atoms' line-ups. That span is between single sites of a thin, relaxed slab, and isn't the mean's error. In 173 test designs the innermost atoms alone moved the mean by at most about 0.25 eV.", "bulk_HSE06_and_r2SCAN_edges_seconds_on_16_CPUs": 4, "structure_relaxed_by_PET_MAD": {"cell_angstrom": [[7.66, 0.0, 0.0], [0.0, 16.248, 0.0], [0.0, 0.0, 31.99]], "elements": ["F", "F", "F", "F", "F", "F", "F", "F", "F", "F", "F", "F", "Ca", "Ca", "Ca", "Ca", "Ca", "Ca", "F", "F", "F", "F", "F", "F", "F", "F", "F", "F", "F", "F", "Ca", "Ca", "Ca", "Ca", "Ca", "Ca", "F", "F", "F", "F", "F", "F", "F", "F", "F", "F", "F", "F", "Ca", "Ca", "Ca", "Ca", "Ca", "Ca", "F", "F", "F", "F", "F", "F", "F", "F", "F", "F", "F", "F", "Ca", "Ca", "Ca", "Ca", "Ca", "Ca", "F", "F", "F", "F", "F", "F", "F", "F", "F", "F", "F", "F", "Ca", "Ca", "Ca", "Ca", "Ca", "Ca", "Sr", "Sr", "Sr", "Sr", "Sr", "Sr", "Sr", "Sr", "Sr", "Sr", "Sr", "Sr", "Sr", "Sr", "Sr", "Sr", "Sr", "Sr", "Sr", "Sr", "Sr", "Sr", "Sr", "Sr", "Sr", "Sr", "Sr", "Sr", "Sr", "Sr", "Sr", "Sr"], "positions_angstrom": [[1.915, 4.127, 5.501], [1.915, 9.543, 5.501], [1.915, 14.96, 5.501], [5.745, 4.127, 5.501], [5.745, 9.543, 5.501], [5.745, 14.96, 5.501], [1.915, 1.294, 5.5], [1.915, 6.711, 5.5], [1.915, 12.127, 5.5], [5.744, 1.294, 5.5], [5.744, 6.711, 5.5], [5.744, 12.127, 5.5], [7.659, 0.002, 5.657], [7.659, 5.419, 5.657], [7.659, 10.835, 5.657], [3.83, 0.002, 5.657], [3.83, 5.419, 5.657], [3.83, 10.835, 5.657], [7.659, 1.362, 7.443], [7.659, 6.778, 7.443], [7.659, 12.195, 7.443], [3.83, 1.362, 7.443], [3.83, 6.778, 7.443], [3.83, 12.195, 7.443], [7.66, 4.058, 7.443], [7.66, 9.474, 7.443], [7.66, 14.891, 7.443], [3.83, 4.058, 7.443], [3.83, 9.474, 7.443], [3.83, 14.891, 7.443], [1.915, 2.71, 7.361], [1.915, 8.126, 7.361], [1.915, 13.542, 7.361], [5.745, 2.71, 7.361], [5.745, 8.126, 7.361], [5.745, 13.542, 7.361], [1.915, 4.062, 9.341], [1.915, 9.478, 9.341], [1.915, 14.894, 9.341], [5.745, 4.062, 9.341], [5.745, 9.478, 9.341], [5.745, 14.894, 9.341], [1.915, 1.354, 9.341], [1.915, 6.77, 9.341], [1.915, 12.186, 9.341], [5.745, 1.354, 9.341], [5.745, 6.77, 9.341], [5.745, 12.186, 9.341], [0.0, 0.0, 9.342], [0.0, 5.416, 9.342], [0.0, 10.832, 9.342], [3.83, 0.0, 9.342], [3.83, 5.416, 9.342], [3.83, 10.832, 9.342], [7.603, 1.366, 11.277], [7.594, 6.783, 11.369], [7.685, 12.2, 11.324], [3.888, 1.368, 11.278], [3.896, 6.785, 11.368], [3.804, 12.2, 11.324], [7.722, 4.056, 11.303], [7.625, 9.472, 11.34], [7.73, 14.882, 11.365], [3.768, 4.056, 11.303], [3.864, 9.473, 11.34], [3.761, 14.883, 11.366], [1.916, 2.678, 11.192], [1.915, 8.115, 11.244], [1.915, 13.522, 11.155], [5.746, 2.741, 11.204], [5.745, 8.14, 11.155], [5.745, 13.555, 11.238], [1.92, 4.118, 13.569], [1.916, 9.46, 13.335], [1.923, 15.148, 13.856], [5.746, 4.045, 13.172], [5.747, 9.604, 13.618], [5.749, 14.942, 13.297], [1.917, 1.372, 13.136], [1.918, 6.754, 13.309], [1.914, 12.122, 13.566], [5.751, 1.333, 13.483], [5.748, 6.552, 13.832], [5.744, 12.249, 13.34], [7.683, 0.071, 13.101], [7.645, 5.352, 13.13], [7.657, 10.851, 13.137], [3.816, 0.074, 13.102], [3.851, 5.354, 13.126], [3.834, 10.852, 13.137], [13.402, 18.164, 15.874], [9.569, 15.861, 16.242], [13.394, 22.242, 16.251], [9.576, 19.948, 15.995], [13.389, 26.051, 16.167], [9.568, 24.252, 15.463], [13.397, 30.033, 15.483], [9.554, 28.272, 16.125], [8.12, 18.059, 19.5], [12.013, 15.998, 19.426], [8.164, 22.139, 19.438], [11.959, 20.059, 19.51], [8.124, 26.134, 19.464], [11.907, 24.155, 19.55], [8.088, 30.206, 19.531], [11.956, 28.237, 19.45], [10.451, 18.039, 22.988], [6.621, 16.008, 22.988], [10.451, 22.101, 22.988], [6.621, 20.07, 22.988], [10.451, 26.163, 22.988], [6.621, 24.132, 22.988], [10.451, 30.225, 22.988], [6.621, 28.194, 22.988], [13.004, 18.039, 26.49], [9.174, 16.008, 26.49], [13.004, 22.101, 26.49], [9.174, 20.07, 26.49], [13.004, 26.163, 26.49], [9.174, 24.132, 26.49], [13.004, 30.225, 26.49], [9.174, 28.194, 26.49]]}, "structure_relaxed_by_DFT": {"cell_angstrom": [[7.66, 0.0, 0.0], [0.0, 16.248, 0.0], [0.0, 0.0, 31.99]], "elements": ["F", "F", "F", "F", "F", "F", "F", "F", "F", "F", "F", "F", "Ca", "Ca", "Ca", "Ca", "Ca", "Ca", "F", "F", "F", "F", "F", "F", "F", "F", "F", "F", "F", "F", "Ca", "Ca", "Ca", "Ca", "Ca", "Ca", "F", "F", "F", "F", "F", "F", "F", "F", "F", "F", "F", "F", "Ca", "Ca", "Ca", "Ca", "Ca", "Ca", "F", "F", "F", "F", "F", "F", "F", "F", "F", "F", "F", "F", "Ca", "Ca", "Ca", "Ca", "Ca", "Ca", "F", "F", "F", "F", "F", "F", "F", "F", "F", "F", "F", "F", "Ca", "Ca", "Ca", "Ca", "Ca", "Ca", "Sr", "Sr", "Sr", "Sr", "Sr", "Sr", "Sr", "Sr", "Sr", "Sr", "Sr", "Sr", "Sr", "Sr", "Sr", "Sr", "Sr", "Sr", "Sr", "Sr", "Sr", "Sr", "Sr", "Sr", "Sr", "Sr", "Sr", "Sr", "Sr", "Sr", "Sr", "Sr"], "positions_angstrom": [[1.915, 4.127, 5.501], [1.915, 9.543, 5.501], [1.915, 14.96, 5.501], [5.745, 4.127, 5.501], [5.745, 9.543, 5.501], [5.745, 14.96, 5.501], [1.915, 1.294, 5.5], [1.915, 6.711, 5.5], [1.915, 12.127, 5.5], [5.744, 1.294, 5.5], [5.744, 6.711, 5.5], [5.744, 12.127, 5.5], [7.659, 0.002, 5.657], [7.659, 5.419, 5.657], [7.659, 10.835, 5.657], [3.83, 0.002, 5.657], [3.83, 5.419, 5.657], [3.83, 10.835, 5.657], [7.659, 1.362, 7.443], [7.659, 6.778, 7.443], [7.659, 12.195, 7.443], [3.83, 1.362, 7.443], [3.83, 6.778, 7.443], [3.83, 12.195, 7.443], [7.66, 4.058, 7.443], [7.66, 9.474, 7.443], [7.66, 14.891, 7.443], [3.83, 4.058, 7.443], [3.83, 9.474, 7.443], [3.83, 14.891, 7.443], [1.915, 2.71, 7.361], [1.915, 8.126, 7.361], [1.915, 13.542, 7.361], [5.745, 2.71, 7.361], [5.745, 8.126, 7.361], [5.745, 13.542, 7.361], [1.915, 4.062, 9.341], [1.915, 9.478, 9.341], [1.915, 14.894, 9.341], [5.745, 4.062, 9.341], [5.745, 9.478, 9.341], [5.745, 14.894, 9.341], [1.915, 1.354, 9.341], [1.915, 6.77, 9.341], [1.915, 12.186, 9.341], [5.745, 1.354, 9.341], [5.745, 6.77, 9.341], [5.745, 12.186, 9.341], [0.0, 0.0, 9.342], [0.0, 5.416, 9.342], [0.0, 10.832, 9.342], [3.83, 0.0, 9.342], [3.83, 5.416, 9.342], [3.83, 10.832, 9.342], [7.625, 1.368, 11.222], [7.639, 6.78, 11.258], [7.673, 12.196, 11.253], [3.866, 1.367, 11.223], [3.85, 6.778, 11.254], [3.817, 12.199, 11.255], [7.692, 4.05, 11.223], [7.644, 9.463, 11.258], [7.684, 14.885, 11.263], [3.8, 4.048, 11.221], [3.846, 9.466, 11.258], [3.805, 14.883, 11.266], [1.916, 2.697, 11.272], [1.916, 8.122, 11.264], [1.914, 13.546, 11.344], [5.746, 2.721, 11.264], [5.743, 8.113, 11.348], [5.746, 13.544, 11.266], [1.915, 4.067, 13.244], [1.92, 9.445, 13.209], [1.91, 15.005, 13.385], [5.748, 4.097, 13.102], [5.74, 9.575, 13.308], [5.748, 14.932, 13.175], [1.918, 1.309, 13.079], [1.919, 6.742, 13.172], [1.909, 12.111, 13.291], [5.745, 1.351, 13.248], [5.738, 6.685, 13.339], [5.75, 12.234, 13.208], [7.671, 0.042, 13.054], [7.649, 5.384, 13.056], [7.654, 10.83, 13.075], [3.818, 0.038, 13.061], [3.841, 5.377, 13.048], [3.833, 10.84, 13.077], [13.404, 18.237, 15.666], [9.547, 15.779, 16.086], [13.371, 22.24, 16.053], [9.576, 19.787, 15.706], [13.388, 26.04, 16.048], [9.557, 24.206, 15.373], [13.388, 30.006, 15.385], [9.549, 28.207, 15.988], [8.084, 18.029, 19.285], [11.984, 16.006, 19.156], [8.136, 22.074, 19.146], [11.915, 20.034, 19.277], [8.09, 26.076, 19.274], [11.851, 24.141, 19.333], [8.022, 30.155, 19.327], [11.909, 28.238, 19.27], [10.449, 18.028, 22.766], [6.619, 15.997, 22.766], [10.449, 22.09, 22.766], [6.619, 20.059, 22.766], [10.449, 26.152, 22.766], [6.619, 24.121, 22.766], [10.449, 30.214, 22.766], [6.619, 28.183, 22.766], [13.002, 18.028, 26.268], [9.172, 15.997, 26.268], [13.002, 22.09, 26.268], [9.172, 20.059, 26.268], [13.002, 26.152, 26.268], [9.172, 24.121, 26.268], [13.002, 30.214, 26.268], [9.172, 28.183, 26.268]]}, "notes_on_the_results": {"warnings": ["The ceramic's top, from which the height is taken, is at its highest F, and 0.21 Å above the bare face's. Of the atoms in its outer 1 Å, 4 of 12 F have risen by 0.11 to 0.21 Å and 1 of 12 F has sunk by 0.10 Å. The rest have kept their heights within 0.1 Å."]}, "run_times": ["search of a film's placings with PET-MAD (122 atoms): 144 s on 16 vCPUs (Intel Xeon).", "r²SCAN+rVV10 relaxation of a slab, 5 runs (32 to 122 atoms): 21 to 813 s each on 16 vCPUs (AMD EPYC).", "r²SCAN+rVV10 levels of a slab (122 atoms): 76 s on 16 vCPUs (AMD EPYC)."]}